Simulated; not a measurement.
{"material": "Ge in Cu", "family": "solutes and stacking faults in copper", "design": {"metal": "Cu", "solute": "Ge"}, "subject": "A solute's effect on the intrinsic stacking fault of an fcc metal", "method": "The DFT code: r²SCAN with PAW at 420 eV and Gaussian smearing of 0.2 eV, extrapolated to none. Periodic stacks of six close-packed layers of four atoms, with and without an intrinsic fault, have their atoms relaxed in a fixed cell, on a mesh of 15×15×5 k-points, or 17×17×6 in Cu. A solute's volume comes from the stress in a cube of 108 atoms, which the learned potential PET-OMat relaxes first. It has 6×6×6 k-points, or 3×3×3 where a solute off centre leaves too little symmetry, which moved three solutes' volumes by 0.3 to 0.8 Å³. Solutes from Ti to Co, Nb to Ru and Ta to Os are given a starting spin. If PET-OMat finds that a rattle lowers any stack with the solute, all four start from its rattled minima. Those stacks, and the ones with spin in Ag or Au, have 11×11×4 k-points, or 13×13×5 in Cu. Those with Fe or Co have 9×9×3, which moved their unrelaxed slopes by under 0.2 mJ/m². They are also relaxed from four random fillings of that atom's d shell, and the lowest state counts.", "check_against_measurements": {"summary": "Six pure metals' faults were compared with the medians of electron microscopy's values (among them Cockayne 1971, Stobbs 1971, Jenkins 1972, Carter 1977, Mills 1989 and Balk 2001), and the ratio between two of them was about 30% off. Five solutes' slopes were 1.6 mJ/m² off for each at.%, against 2.7 for predicting no change: Sn in Ag (Ruff 1967), and in Cu, where ours were all steeper, Al (Carter 1977 and others), Mn (Phil. Mag. A 56, 161, 1987), Zn (Howie 1961) and Ge (J. Phys. Soc. Japan 18 Suppl. II, 118, 1963), the last two being single alloys of 8 to 10 at.% that we set against other studies' pure Cu. A sixth, Mg in Al (Kritzinger 1967), whose measured change is within its own error, was missed by 36. Those slopes took the pure metal as the zero. After tests in thicker stacks the third layer replaced it, and the same five are then 0.95 mJ/m² off, which is no fresh test. Differences between solutes were tested only within Cu, while nothing checks a solute in Au or the added volume.", "properties": {"slope of the stacking-fault energy": {"bar": "missed, with an error of 1.6 mJ/m² on five solutes in Cu and Ag, which is just at the bar and beats the 2.7 of predicting no change, though counting an imprecise measurement in Al would make both about 15, and the slope's zero has since been changed", "least_change_taken_as_resolved": "2.4 mJ/m² per at.%"}}}, "limits": "All is at 0 K. The solute takes the place of a metal atom and lies at random, so it doesn't gather at the fault, and whether it would dissolve or precipitate isn't tested. Each solute has six images of itself two bond lengths away in its layer, with their spins parallel. The third layer is the slope's zero, which leaves out whatever the solute does from afar, as by swelling the lattice. For six solutes in Cu, five of them picked since their third layer lay far from the pure metal's value, stacks of twelve layers gave slopes within 1.0 mJ/m² of these with their own farthest layer as the zero, and within 2.6 with the pure metal as the zero. All four slopes that were checked in Cu were 0.4 to 1.2 mJ/m² too negative, so the sign of a slope smaller than that is unsure. Lower states are sought only in the stacks with Fe or Co, from four other starts, which may miss one. Any other cell with spin starts from one state.", "values": [{"property": "volume that one dissolved atom adds", "value": 3.679, "unit": "Å³"}, {"property": "stacking-fault energy of the pure metal", "value": 51.074, "unit": "mJ/m²"}, {"property": "slope of the stacking-fault energy", "value": -5.453, "unit": "mJ/m² per at.%"}], "report": "Cu is fcc here, with a = 3.577 Å and a bulk modulus of 163 GPa.\nIn the grain, Ge (in place of one Cu, 12 neighbours at 2.55 Å and the next at 3.60) changes the volume by +3.68 Å³, or +32% of one Cu atom's. The learned potential PET-OMat relaxed that cell, and r²SCAN's forces on it were too small to ask for a further step.\nAt 0 K, the intrinsic stacking fault of pure Cu costs 51.1 mJ/m². With Ge as a quarter of the first, second or third layer from the fault, it costs 6.0, 23.4 or 48.8. In so thin a stack the solute's images can shift all three alike, so the third is taken as the zero. A random solution has the first two's differences from it on both sides of the fault, so each at.% changes the fault's energy by -5.45 mJ/m².", "cells": [{"cell": "clean grain", "dft_version": "0.2.0", "k_mesh": [6, 6, 6], "energy_eV": -716173.368090774, "stress_GPa": [[-0.0239, 0.0, -0.0], [0.0, -0.0239, -0.0], [-0.0, -0.0, -0.0239]], "total_site_moment_bohr_magnetons": 0.0, "start_made_by": "the ideal lattice", "start_angstrom": {"symbols": ["Cu", "Cu", "Cu", "Cu", "Cu", "Cu", "Cu", "Cu", "Cu", "Cu", "Cu", "Cu", "Cu", "Cu", "Cu", "Cu", "Cu", "Cu", "Cu", "Cu", "Cu", "Cu", "Cu", "Cu", "Cu", "Cu", "Cu", "Cu", "Cu", "Cu", "Cu", "Cu", "Cu", "Cu", "Cu", "Cu", "Cu", "Cu", "Cu", "Cu", "Cu", "Cu", "Cu", "Cu", "Cu", "Cu", "Cu", "Cu", "Cu", "Cu", "Cu", "Cu", "Cu", "Cu", "Cu", "Cu", "Cu", "Cu", "Cu", "Cu", "Cu", "Cu", "Cu", "Cu", "Cu", "Cu", "Cu", "Cu", "Cu", "Cu", "Cu", "Cu", "Cu", "Cu", "Cu", "Cu", "Cu", "Cu", "Cu", "Cu", "Cu", "Cu", "Cu", "Cu", "Cu", "Cu", "Cu", "Cu", "Cu", "Cu", "Cu", "Cu", "Cu", "Cu", "Cu", "Cu", "Cu", "Cu", "Cu", "Cu", "Cu", "Cu", "Cu", "Cu", "Cu", "Cu", "Cu", "Cu"], "cell": [[10.7304, 0.0, 0.0], [0.0, 10.7304, 0.0], [0.0, 0.0, 10.7304]], "positions": [[0.0, 0.0, 0.0], [0.0, 1.7884, 1.7884], [1.7884, 0.0, 1.7884], [1.7884, 1.7884, 0.0], [0.0, 0.0, 3.5768], [0.0, 1.7884, 5.3652], [1.7884, 0.0, 5.3652], [1.7884, 1.7884, 3.5768], [0.0, 0.0, 7.1536], [0.0, 1.7884, 8.942], [1.7884, 0.0, 8.942], [1.7884, 1.7884, 7.1536], [0.0, 3.5768, 0.0], [0.0, 5.3652, 1.7884], [1.7884, 3.5768, 1.7884], [1.7884, 5.3652, 0.0], [0.0, 3.5768, 3.5768], [0.0, 5.3652, 5.3652], [1.7884, 3.5768, 5.3652], [1.7884, 5.3652, 3.5768], [0.0, 3.5768, 7.1536], [0.0, 5.3652, 8.942], [1.7884, 3.5768, 8.942], [1.7884, 5.3652, 7.1536], [0.0, 7.1536, 0.0], [0.0, 8.942, 1.7884], [1.7884, 7.1536, 1.7884], [1.7884, 8.942, 0.0], [0.0, 7.1536, 3.5768], [0.0, 8.942, 5.3652], [1.7884, 7.1536, 5.3652], [1.7884, 8.942, 3.5768], [0.0, 7.1536, 7.1536], [0.0, 8.942, 8.942], [1.7884, 7.1536, 8.942], [1.7884, 8.942, 7.1536], [3.5768, 0.0, 0.0], [3.5768, 1.7884, 1.7884], [5.3652, 0.0, 1.7884], [5.3652, 1.7884, 0.0], [3.5768, 0.0, 3.5768], [3.5768, 1.7884, 5.3652], [5.3652, 0.0, 5.3652], [5.3652, 1.7884, 3.5768], [3.5768, 0.0, 7.1536], [3.5768, 1.7884, 8.942], [5.3652, 0.0, 8.942], [5.3652, 1.7884, 7.1536], [3.5768, 3.5768, 0.0], [3.5768, 5.3652, 1.7884], [5.3652, 3.5768, 1.7884], [5.3652, 5.3652, 0.0], [3.5768, 3.5768, 3.5768], [3.5768, 5.3652, 5.3652], [5.3652, 3.5768, 5.3652], [5.3652, 5.3652, 3.5768], [3.5768, 3.5768, 7.1536], [3.5768, 5.3652, 8.942], [5.3652, 3.5768, 8.942], [5.3652, 5.3652, 7.1536], [3.5768, 7.1536, 0.0], [3.5768, 8.942, 1.7884], [5.3652, 7.1536, 1.7884], [5.3652, 8.942, 0.0], [3.5768, 7.1536, 3.5768], [3.5768, 8.942, 5.3652], [5.3652, 7.1536, 5.3652], [5.3652, 8.942, 3.5768], [3.5768, 7.1536, 7.1536], [3.5768, 8.942, 8.942], [5.3652, 7.1536, 8.942], [5.3652, 8.942, 7.1536], [7.1536, 0.0, 0.0], [7.1536, 1.7884, 1.7884], [8.942, 0.0, 1.7884], [8.942, 1.7884, 0.0], [7.1536, 0.0, 3.5768], [7.1536, 1.7884, 5.3652], [8.942, 0.0, 5.3652], [8.942, 1.7884, 3.5768], [7.1536, 0.0, 7.1536], [7.1536, 1.7884, 8.942], [8.942, 0.0, 8.942], [8.942, 1.7884, 7.1536], [7.1536, 3.5768, 0.0], [7.1536, 5.3652, 1.7884], [8.942, 3.5768, 1.7884], [8.942, 5.3652, 0.0], [7.1536, 3.5768, 3.5768], [7.1536, 5.3652, 5.3652], [8.942, 3.5768, 5.3652], [8.942, 5.3652, 3.5768], [7.1536, 3.5768, 7.1536], [7.1536, 5.3652, 8.942], [8.942, 3.5768, 8.942], [8.942, 5.3652, 7.1536], [7.1536, 7.1536, 0.0], [7.1536, 8.942, 1.7884], [8.942, 7.1536, 1.7884], [8.942, 8.942, 0.0], [7.1536, 7.1536, 3.5768], [7.1536, 8.942, 5.3652], [8.942, 7.1536, 5.3652], [8.942, 8.942, 3.5768], [7.1536, 7.1536, 7.1536], [7.1536, 8.942, 8.942], [8.942, 7.1536, 8.942], [8.942, 8.942, 7.1536]]}, "relaxed_by_dft_angstrom": {"symbols": ["Cu", "Cu", "Cu", "Cu", "Cu", "Cu", "Cu", "Cu", "Cu", "Cu", "Cu", "Cu", "Cu", "Cu", "Cu", "Cu", "Cu", "Cu", "Cu", "Cu", "Cu", "Cu", "Cu", "Cu", "Cu", "Cu", "Cu", "Cu", "Cu", "Cu", "Cu", "Cu", "Cu", "Cu", "Cu", "Cu", "Cu", "Cu", "Cu", "Cu", "Cu", "Cu", "Cu", "Cu", "Cu", "Cu", "Cu", "Cu", "Cu", "Cu", "Cu", "Cu", "Cu", "Cu", "Cu", "Cu", "Cu", "Cu", "Cu", "Cu", "Cu", "Cu", "Cu", "Cu", "Cu", "Cu", "Cu", "Cu", "Cu", "Cu", "Cu", "Cu", "Cu", "Cu", "Cu", "Cu", "Cu", "Cu", "Cu", "Cu", "Cu", "Cu", "Cu", "Cu", "Cu", "Cu", "Cu", "Cu", "Cu", "Cu", "Cu", "Cu", "Cu", "Cu", "Cu", "Cu", "Cu", "Cu", "Cu", "Cu", "Cu", "Cu", "Cu", "Cu", "Cu", "Cu", "Cu", "Cu"], "cell": [[10.7304, 0.0, 0.0], [0.0, 10.7304, 0.0], [0.0, 0.0, 10.7304]], "positions": [[-0.0, -0.0, -0.0], [-0.0, 1.7884, 1.7884], [1.7884, -0.0, 1.7884], [1.7884, 1.7884, -0.0], [-0.0, -0.0, 3.5768], [-0.0, 1.7884, 5.3652], [1.7884, -0.0, 5.3652], [1.7884, 1.7884, 3.5768], [-0.0, -0.0, 7.1536], [-0.0, 1.7884, 8.942], [1.7884, -0.0, 8.942], [1.7884, 1.7884, 7.1536], [-0.0, 3.5768, -0.0], [-0.0, 5.3652, 1.7884], [1.7884, 3.5768, 1.7884], [1.7884, 5.3652, -0.0], [-0.0, 3.5768, 3.5768], [-0.0, 5.3652, 5.3652], [1.7884, 3.5768, 5.3652], [1.7884, 5.3652, 3.5768], [-0.0, 3.5768, 7.1536], [-0.0, 5.3652, 8.942], [1.7884, 3.5768, 8.942], [1.7884, 5.3652, 7.1536], [-0.0, 7.1536, -0.0], [-0.0, 8.942, 1.7884], [1.7884, 7.1536, 1.7884], [1.7884, 8.942, -0.0], [-0.0, 7.1536, 3.5768], [-0.0, 8.942, 5.3652], [1.7884, 7.1536, 5.3652], [1.7884, 8.942, 3.5768], [-0.0, 7.1536, 7.1536], [-0.0, 8.942, 8.942], [1.7884, 7.1536, 8.942], [1.7884, 8.942, 7.1536], [3.5768, -0.0, -0.0], [3.5768, 1.7884, 1.7884], [5.3652, -0.0, 1.7884], [5.3652, 1.7884, -0.0], [3.5768, -0.0, 3.5768], [3.5768, 1.7884, 5.3652], [5.3652, -0.0, 5.3652], [5.3652, 1.7884, 3.5768], [3.5768, -0.0, 7.1536], [3.5768, 1.7884, 8.942], [5.3652, -0.0, 8.942], [5.3652, 1.7884, 7.1536], [3.5768, 3.5768, -0.0], [3.5768, 5.3652, 1.7884], [5.3652, 3.5768, 1.7884], [5.3652, 5.3652, -0.0], [3.5768, 3.5768, 3.5768], [3.5768, 5.3652, 5.3652], [5.3652, 3.5768, 5.3652], [5.3652, 5.3652, 3.5768], [3.5768, 3.5768, 7.1536], [3.5768, 5.3652, 8.942], [5.3652, 3.5768, 8.942], [5.3652, 5.3652, 7.1536], [3.5768, 7.1536, -0.0], [3.5768, 8.942, 1.7884], [5.3652, 7.1536, 1.7884], [5.3652, 8.942, -0.0], [3.5768, 7.1536, 3.5768], [3.5768, 8.942, 5.3652], [5.3652, 7.1536, 5.3652], [5.3652, 8.942, 3.5768], [3.5768, 7.1536, 7.1536], [3.5768, 8.942, 8.942], [5.3652, 7.1536, 8.942], [5.3652, 8.942, 7.1536], [7.1536, -0.0, -0.0], [7.1536, 1.7884, 1.7884], [8.942, -0.0, 1.7884], [8.942, 1.7884, -0.0], [7.1536, -0.0, 3.5768], [7.1536, 1.7884, 5.3652], [8.942, -0.0, 5.3652], [8.942, 1.7884, 3.5768], [7.1536, -0.0, 7.1536], [7.1536, 1.7884, 8.942], [8.942, -0.0, 8.942], [8.942, 1.7884, 7.1536], [7.1536, 3.5768, -0.0], [7.1536, 5.3652, 1.7884], [8.942, 3.5768, 1.7884], [8.942, 5.3652, -0.0], [7.1536, 3.5768, 3.5768], [7.1536, 5.3652, 5.3652], [8.942, 3.5768, 5.3652], [8.942, 5.3652, 3.5768], [7.1536, 3.5768, 7.1536], [7.1536, 5.3652, 8.942], [8.942, 3.5768, 8.942], [8.942, 5.3652, 7.1536], [7.1536, 7.1536, -0.0], [7.1536, 8.942, 1.7884], [8.942, 7.1536, 1.7884], [8.942, 8.942, -0.0], [7.1536, 7.1536, 3.5768], [7.1536, 8.942, 5.3652], [8.942, 7.1536, 5.3652], [8.942, 8.942, 3.5768], [7.1536, 7.1536, 7.1536], [7.1536, 8.942, 8.942], [8.942, 7.1536, 8.942], [8.942, 8.942, 7.1536]]}}, {"cell": "grain with one Ge", "site": "in place of one Cu, 12 neighbours at 2.55 Å and the next at 3.60", "energy_from_the_grain_eV": 0.0, "k_mesh": [6, 6, 6], "energy_eV": -713844.946356024, "stress_GPa": [[-0.5098, -0.0, -0.0], [-0.0, -0.5098, -0.0], [-0.0, -0.0, -0.5098]], "total_site_moment_bohr_magnetons": 0.0, "start_made_by": "relaxation in the learned potential PET-OMat", "start_angstrom": {"symbols": ["Ge", "Cu", "Cu", "Cu", "Cu", "Cu", "Cu", "Cu", "Cu", "Cu", "Cu", "Cu", "Cu", "Cu", "Cu", "Cu", "Cu", "Cu", "Cu", "Cu", "Cu", "Cu", "Cu", "Cu", "Cu", "Cu", "Cu", "Cu", "Cu", "Cu", "Cu", "Cu", "Cu", "Cu", "Cu", "Cu", "Cu", "Cu", "Cu", "Cu", "Cu", "Cu", "Cu", "Cu", "Cu", "Cu", "Cu", "Cu", "Cu", "Cu", "Cu", "Cu", "Cu", "Cu", "Cu", "Cu", "Cu", "Cu", "Cu", "Cu", "Cu", "Cu", "Cu", "Cu", "Cu", "Cu", "Cu", "Cu", "Cu", "Cu", "Cu", "Cu", "Cu", "Cu", "Cu", "Cu", "Cu", "Cu", "Cu", "Cu", "Cu", "Cu", "Cu", "Cu", "Cu", "Cu", "Cu", "Cu", "Cu", "Cu", "Cu", "Cu", "Cu", "Cu", "Cu", "Cu", "Cu", "Cu", "Cu", "Cu", "Cu", "Cu", "Cu", "Cu", "Cu", "Cu", "Cu", "Cu"], "cell": [[10.7304, 0.0, 0.0], [0.0, 10.7304, 0.0], [0.0, 0.0, 10.7304]], "positions": [[0.001142, 0.002503, 0.005775], [0.001142, 1.808742, 1.812014], [1.80738, 0.002503, 1.812014], [1.80738, 1.808742, 0.005775], [0.001142, 0.002503, 3.603905], [0.001142, 1.797145, 5.370975], [1.795783, 0.002503, 5.370975], [1.793419, 1.794781, 3.587956], [0.001142, 0.002503, 7.138045], [0.001142, 1.808742, 8.929936], [1.80738, 0.002503, 8.929936], [1.793419, 1.794781, 7.153994], [0.001142, 3.600634, 0.005775], [0.001142, 5.367703, 1.800416], [1.793419, 3.584685, 1.798053], [1.795783, 5.367703, 0.005775], [0.001142, 3.583036, 3.586308], [0.001142, 5.367703, 5.370975], [1.79188, 3.582156, 5.370975], [1.79188, 5.367703, 3.585428], [0.001142, 3.583036, 7.155643], [0.001142, 5.367703, 8.941534], [1.793419, 3.584685, 8.943898], [1.79188, 5.367703, 7.156523], [0.001142, 7.134773, 0.005775], [0.001142, 8.926664, 1.812014], [1.793419, 7.150722, 1.798053], [1.80738, 8.926664, 0.005775], [0.001142, 7.152371, 3.586308], [0.001142, 8.938262, 5.370975], [1.79188, 7.153251, 5.370975], [1.793419, 8.940626, 3.587956], [0.001142, 7.152371, 7.155643], [0.001142, 8.926664, 8.929936], [1.793419, 7.150722, 8.943898], [1.793419, 8.940626, 7.153994], [3.599272, 0.002503, 0.005775], [3.583323, 1.794781, 1.798053], [5.366342, 0.002503, 1.800416], [5.366342, 1.797145, 0.005775], [3.581674, 0.002503, 3.586308], [3.580794, 1.793241, 5.370975], [5.366342, 0.002503, 5.370975], [5.366342, 1.793241, 3.585428], [3.581674, 0.002503, 7.155643], [3.583323, 1.794781, 8.943898], [5.366342, 0.002503, 8.941534], [5.366342, 1.793241, 7.156523], [3.581674, 3.583036, 0.005775], [3.580794, 5.367703, 1.796513], [5.366342, 3.582156, 1.796513], [5.366342, 5.367703, 0.005775], [3.580596, 3.581958, 3.585229], [3.579748, 5.367703, 5.370975], [5.366342, 3.58111, 5.370975], [5.366342, 5.367703, 3.584382], [3.580596, 3.581958, 7.156721], [3.580794, 5.367703, 8.945437], [5.366342, 3.582156, 8.945437], [5.366342, 5.367703, 7.157568], [3.581674, 7.152371, 0.005775], [3.583323, 8.940626, 1.798053], [5.366342, 7.153251, 1.796513], [5.366342, 8.938262, 0.005775], [3.580596, 7.153449, 3.585229], [3.580794, 8.942165, 5.370975], [5.366342, 7.154296, 5.370975], [5.366342, 8.942165, 3.585428], [3.580596, 7.153449, 7.156721], [3.583323, 8.940626, 8.943898], [5.366342, 7.153251, 8.945437], [5.366342, 8.942165, 7.156523], [7.133411, 0.002503, 0.005775], [7.14936, 1.794781, 1.798053], [8.925303, 0.002503, 1.812014], [8.925303, 1.808742, 0.005775], [7.151009, 0.002503, 3.586308], [7.151889, 1.793241, 5.370975], [8.9369, 0.002503, 5.370975], [8.939264, 1.794781, 3.587956], [7.151009, 0.002503, 7.155643], [7.14936, 1.794781, 8.943898], [8.925303, 0.002503, 8.929936], [8.939264, 1.794781, 7.153994], [7.151009, 3.583036, 0.005775], [7.151889, 5.367703, 1.796513], [8.939264, 3.584685, 1.798053], [8.9369, 5.367703, 0.005775], [7.152087, 3.581958, 3.585229], [7.152935, 5.367703, 5.370975], [8.940803, 3.582156, 5.370975], [8.940803, 5.367703, 3.585428], [7.152087, 3.581958, 7.156721], [7.151889, 5.367703, 8.945437], [8.939264, 3.584685, 8.943898], [8.940803, 5.367703, 7.156523], [7.151009, 7.152371, 0.005775], [7.14936, 8.940626, 1.798053], [8.939264, 7.150722, 1.798053], [8.925303, 8.926664, 0.005775], [7.152087, 7.153449, 3.585229], [7.151889, 8.942165, 5.370975], [8.940803, 7.153251, 5.370975], [8.939264, 8.940626, 3.587956], [7.152087, 7.153449, 7.156721], [7.14936, 8.940626, 8.943898], [8.939264, 7.150722, 8.943898], [8.939264, 8.940626, 7.153994]]}, "relaxed_by_dft_angstrom": {"symbols": ["Ge", "Cu", "Cu", "Cu", "Cu", "Cu", "Cu", "Cu", "Cu", "Cu", "Cu", "Cu", "Cu", "Cu", "Cu", "Cu", "Cu", "Cu", "Cu", "Cu", "Cu", "Cu", "Cu", "Cu", "Cu", "Cu", "Cu", "Cu", "Cu", "Cu", "Cu", "Cu", "Cu", "Cu", "Cu", "Cu", "Cu", "Cu", "Cu", "Cu", "Cu", "Cu", "Cu", "Cu", "Cu", "Cu", "Cu", "Cu", "Cu", "Cu", "Cu", "Cu", "Cu", "Cu", "Cu", "Cu", "Cu", "Cu", "Cu", "Cu", "Cu", "Cu", "Cu", "Cu", "Cu", "Cu", "Cu", "Cu", "Cu", "Cu", "Cu", "Cu", "Cu", "Cu", "Cu", "Cu", "Cu", "Cu", "Cu", "Cu", "Cu", "Cu", "Cu", "Cu", "Cu", "Cu", "Cu", "Cu", "Cu", "Cu", "Cu", "Cu", "Cu", "Cu", "Cu", "Cu", "Cu", "Cu", "Cu", "Cu", "Cu", "Cu", "Cu", "Cu", "Cu", "Cu", "Cu", "Cu"], "cell": [[10.7304, 0.0, 0.0], [0.0, 10.7304, 0.0], [0.0, 0.0, 10.7304]], "positions": [[0.001142, 0.002503, 0.005775], [0.001142, 1.808742, 1.812014], [1.80738, 0.002503, 1.812014], [1.80738, 1.808742, 0.005775], [0.001142, 0.002503, 3.603905], [0.001142, 1.797145, 5.370975], [1.795783, 0.002503, 5.370975], [1.793419, 1.794781, 3.587956], [0.001142, 0.002503, 7.138045], [0.001142, 1.808742, 8.929936], [1.80738, 0.002503, 8.929936], [1.793419, 1.794781, 7.153994], [0.001142, 3.600634, 0.005775], [0.001142, 5.367703, 1.800416], [1.793419, 3.584685, 1.798053], [1.795783, 5.367703, 0.005775], [0.001142, 3.583036, 3.586308], [0.001142, 5.367703, 5.370975], [1.79188, 3.582156, 5.370975], [1.79188, 5.367703, 3.585428], [0.001142, 3.583036, 7.155643], [0.001142, 5.367703, 8.941534], [1.793419, 3.584685, 8.943898], [1.79188, 5.367703, 7.156523], [0.001142, 7.134773, 0.005775], [0.001142, 8.926664, 1.812014], [1.793419, 7.150722, 1.798053], [1.80738, 8.926664, 0.005775], [0.001142, 7.152371, 3.586308], [0.001142, 8.938262, 5.370975], [1.79188, 7.153251, 5.370975], [1.793419, 8.940626, 3.587956], [0.001142, 7.152371, 7.155643], [0.001142, 8.926664, 8.929936], [1.793419, 7.150722, 8.943898], [1.793419, 8.940626, 7.153994], [3.599272, 0.002503, 0.005775], [3.583323, 1.794781, 1.798053], [5.366342, 0.002503, 1.800416], [5.366342, 1.797145, 0.005775], [3.581674, 0.002503, 3.586308], [3.580794, 1.793241, 5.370975], [5.366342, 0.002503, 5.370975], [5.366342, 1.793241, 3.585428], [3.581674, 0.002503, 7.155643], [3.583323, 1.794781, 8.943898], [5.366342, 0.002503, 8.941534], [5.366342, 1.793241, 7.156523], [3.581674, 3.583036, 0.005775], [3.580794, 5.367703, 1.796513], [5.366342, 3.582156, 1.796513], [5.366342, 5.367703, 0.005775], [3.580596, 3.581958, 3.585229], [3.579748, 5.367703, 5.370975], [5.366342, 3.58111, 5.370975], [5.366342, 5.367703, 3.584382], [3.580596, 3.581958, 7.156721], [3.580794, 5.367703, 8.945437], [5.366342, 3.582156, 8.945437], [5.366342, 5.367703, 7.157568], [3.581674, 7.152371, 0.005775], [3.583323, 8.940626, 1.798053], [5.366342, 7.153251, 1.796513], [5.366342, 8.938262, 0.005775], [3.580596, 7.153449, 3.585229], [3.580794, 8.942165, 5.370975], [5.366342, 7.154296, 5.370975], [5.366342, 8.942165, 3.585428], [3.580596, 7.153449, 7.156721], [3.583323, 8.940626, 8.943898], [5.366342, 7.153251, 8.945437], [5.366342, 8.942165, 7.156523], [7.133411, 0.002503, 0.005775], [7.14936, 1.794781, 1.798053], [8.925303, 0.002503, 1.812014], [8.925303, 1.808742, 0.005775], [7.151009, 0.002503, 3.586308], [7.151889, 1.793241, 5.370975], [8.9369, 0.002503, 5.370975], [8.939264, 1.794781, 3.587956], [7.151009, 0.002503, 7.155643], [7.14936, 1.794781, 8.943898], [8.925303, 0.002503, 8.929936], [8.939264, 1.794781, 7.153994], [7.151009, 3.583036, 0.005775], [7.151889, 5.367703, 1.796513], [8.939264, 3.584685, 1.798053], [8.9369, 5.367703, 0.005775], [7.152087, 3.581958, 3.585229], [7.152935, 5.367703, 5.370975], [8.940804, 3.582156, 5.370975], [8.940804, 5.367703, 3.585428], [7.152087, 3.581958, 7.156721], [7.151889, 5.367703, 8.945437], [8.939264, 3.584685, 8.943898], [8.940804, 5.367703, 7.156523], [7.151009, 7.152371, 0.005775], [7.14936, 8.940626, 1.798053], [8.939264, 7.150722, 1.798053], [8.925303, 8.926664, 0.005775], [7.152087, 7.153449, 3.585229], [7.151889, 8.942165, 5.370975], [8.940804, 7.153251, 5.370975], [8.939264, 8.940626, 3.587956], [7.152087, 7.153449, 7.156721], [7.14936, 8.940626, 8.943898], [8.939264, 7.150722, 8.943898], [8.939264, 8.940626, 7.153994]]}}, {"cell": "close-packed stack, pure, with no fault", "dft_version": "0.2.0", "k_mesh": [17, 17, 6], "energy_eV": -159149.63501118048, "stress_GPa": [[0.0188, -0.0, 0.0], [-0.0, 0.0188, -0.0], [0.0, -0.0, -0.026]], "total_site_moment_bohr_magnetons": 0.0, "start_made_by": "the ideal lattice", "start_angstrom": {"symbols": ["Cu", "Cu", "Cu", "Cu", "Cu", "Cu", "Cu", "Cu", "Cu", "Cu", "Cu", "Cu", "Cu", "Cu", "Cu", "Cu", "Cu", "Cu", "Cu", "Cu", "Cu", "Cu", "Cu", "Cu"], "cell": [[5.058642, -0.0, 0.0], [2.529321, 4.380912, 0.0], [0.0, -0.0, 12.391091]], "positions": [[0.0, 0.0, 0.0], [1.26466, 2.190456, 0.0], [2.529321, -0.0, 0.0], [3.793981, 2.190456, 0.0], [1.26466, 0.730152, 2.065182], [2.529321, 2.920608, 2.065182], [3.793981, 0.730152, 2.065182], [5.058642, 2.920608, 2.065182], [2.529321, 1.460304, 4.130364], [3.793981, 3.65076, 4.130364], [5.058642, 1.460304, 4.130364], [6.323302, 3.65076, 4.130364], [3.793981, 2.190456, 6.195546], [2.529321, -0.0, 6.195546], [1.26466, 2.190456, 6.195546], [0.0, -0.0, 6.195546], [5.058642, 2.920608, 8.260728], [3.793981, 0.730152, 8.260728], [2.529321, 2.920608, 8.260728], [1.26466, 0.730152, 8.260728], [6.323302, 3.65076, 10.32591], [5.058642, 1.460304, 10.32591], [3.793981, 3.65076, 10.32591], [2.529321, 1.460304, 10.32591]]}, "relaxed_by_dft_angstrom": {"symbols": ["Cu", "Cu", "Cu", "Cu", "Cu", "Cu", "Cu", "Cu", "Cu", "Cu", "Cu", "Cu", "Cu", "Cu", "Cu", "Cu", "Cu", "Cu", "Cu", "Cu", "Cu", "Cu", "Cu", "Cu"], "cell": [[5.058642, 0.0, 0.0], [2.529321, 4.380912, 0.0], [0.0, 0.0, 12.391091]], "positions": [[-0.0, -0.0, 0.0], [1.26466, 2.190456, 0.0], [2.529321, -0.0, 0.0], [3.793981, 2.190456, 0.0], [1.26466, 0.730152, 2.065182], [2.529321, 2.920608, 2.065182], [3.793981, 0.730152, 2.065182], [5.058642, 2.920608, 2.065182], [2.529321, 1.460304, 4.130364], [3.793981, 3.65076, 4.130364], [5.058642, 1.460304, 4.130364], [6.323302, 3.65076, 4.130364], [3.793981, 2.190456, 6.195546], [2.529321, -0.0, 6.195546], [1.26466, 2.190456, 6.195546], [-0.0, -0.0, 6.195546], [5.058642, 2.920608, 8.260728], [3.793981, 0.730152, 8.260728], [2.529321, 2.920608, 8.260728], [1.26466, 0.730152, 8.260728], [6.323302, 3.65076, 10.32591], [5.058642, 1.460304, 10.32591], [3.793981, 3.65076, 10.32591], [2.529321, 1.460304, 10.32591]]}}, {"cell": "close-packed stack, pure, with a fault", "dft_version": "0.2.0", "k_mesh": [17, 17, 6], "energy_eV": -159149.56436518327, "stress_GPa": [[0.0863, -0.001, 0.0045], [-0.001, 0.0851, -0.0026], [0.0045, -0.0026, -0.3107]], "total_site_moment_bohr_magnetons": 0.0, "start_made_by": "the ideal lattice", "start_angstrom": {"symbols": ["Cu", "Cu", "Cu", "Cu", "Cu", "Cu", "Cu", "Cu", "Cu", "Cu", "Cu", "Cu", "Cu", "Cu", "Cu", "Cu", "Cu", "Cu", "Cu", "Cu", "Cu", "Cu", "Cu", "Cu"], "cell": [[5.058642, -0.0, 0.0], [2.529321, 4.380912, 0.0], [-1.26466, 0.730152, 12.391091]], "positions": [[0.0, 0.0, 0.0], [1.26466, 2.190456, 0.0], [2.529321, -0.0, 0.0], [3.793981, 2.190456, 0.0], [1.26466, 0.730152, 2.065182], [2.529321, 2.920608, 2.065182], [3.793981, 0.730152, 2.065182], [5.058642, 2.920608, 2.065182], [2.529321, 1.460304, 4.130364], [3.793981, 3.65076, 4.130364], [5.058642, 1.460304, 4.130364], [6.323302, 3.65076, 4.130364], [3.793981, 2.190456, 6.195546], [5.058642, 4.380912, 6.195546], [1.26466, 2.190456, 6.195546], [2.529321, 4.380912, 6.195546], [5.058642, 2.920608, 8.260728], [3.793981, 0.730152, 8.260728], [2.529321, 2.920608, 8.260728], [1.26466, 0.730152, 8.260728], [1.26466, 3.65076, 10.32591], [0.0, 1.460304, 10.32591], [3.793981, 3.65076, 10.32591], [2.529321, 1.460304, 10.32591]]}, "relaxed_by_dft_angstrom": {"symbols": ["Cu", "Cu", "Cu", "Cu", "Cu", "Cu", "Cu", "Cu", "Cu", "Cu", "Cu", "Cu", "Cu", "Cu", "Cu", "Cu", "Cu", "Cu", "Cu", "Cu", "Cu", "Cu", "Cu", "Cu"], "cell": [[5.058642, 0.0, 0.0], [2.529321, 4.380912, 0.0], [-1.26466, 0.730152, 12.391091]], "positions": [[2.9e-05, -1.7e-05, 0.003569], [1.264689, 2.190439, 0.003569], [2.52935, -1.7e-05, 0.003569], [3.79401, 2.190439, 0.003569], [1.264682, 0.730139, 2.069665], [2.529342, 2.920595, 2.069665], [3.794003, 0.730139, 2.069665], [5.058663, 2.920595, 2.069665], [2.52933, 1.460299, 4.131481], [3.793991, 3.650755, 4.131481], [5.058651, 1.460299, 4.131481], [6.323312, 3.650755, 4.131481], [3.793972, 2.190461, 6.194429], [5.058632, 4.380917, 6.194429], [1.264651, 2.190461, 6.194429], [2.529311, 4.380917, 6.194429], [5.05862, 2.920621, 8.256245], [3.79396, 0.730165, 8.256245], [2.529299, 2.920621, 8.256245], [1.264639, 0.730165, 8.256245], [1.264631, 3.650777, 10.322341], [-2.9e-05, 1.460321, 10.322341], [3.793952, 3.650777, 10.322341], [2.529292, 1.460321, 10.322341]]}}, {"cell": "close-packed stack, one Ge, with no fault", "k_mesh": [17, 17, 6], "energy_eV": -156821.22792125013, "stress_GPa": [[0.1547, -0.0, -0.0], [-0.0, 0.1547, -0.0], [-0.0, -0.0, -0.0481]], "total_site_moment_bohr_magnetons": 0.0, "start_made_by": "the ideal lattice", "start_angstrom": {"symbols": ["Ge", "Cu", "Cu", "Cu", "Cu", "Cu", "Cu", "Cu", "Cu", "Cu", "Cu", "Cu", "Cu", "Cu", "Cu", "Cu", "Cu", "Cu", "Cu", "Cu", "Cu", "Cu", "Cu", "Cu"], "cell": [[5.081269, -0.0, 0.0], [2.540635, 4.400508, 0.0], [0.0, 0.0, 12.446517]], "positions": [[0.0, 0.0, 0.0], [1.270317, 2.200254, 0.0], [2.540635, -0.0, 0.0], [3.810952, 2.200254, 0.0], [1.270317, 0.733418, 2.07442], [2.540635, 2.933672, 2.07442], [3.810952, 0.733418, 2.07442], [5.081269, 2.933672, 2.07442], [2.540635, 1.466836, 4.148839], [3.810952, 3.66709, 4.148839], [5.081269, 1.466836, 4.148839], [6.351587, 3.66709, 4.148839], [3.810952, 2.200254, 6.223259], [2.540635, 0.0, 6.223259], [1.270317, 2.200254, 6.223259], [-0.0, 0.0, 6.223259], [5.081269, 2.933672, 8.297678], [3.810952, 0.733418, 8.297678], [2.540635, 2.933672, 8.297678], [1.270317, 0.733418, 8.297678], [6.351587, 3.66709, 10.372098], [5.081269, 1.466836, 10.372098], [3.810952, 3.66709, 10.372098], [2.540635, 1.466836, 10.372098]]}, "relaxed_by_dft_angstrom": {"symbols": ["Ge", "Cu", "Cu", "Cu", "Cu", "Cu", "Cu", "Cu", "Cu", "Cu", "Cu", "Cu", "Cu", "Cu", "Cu", "Cu", "Cu", "Cu", "Cu", "Cu", "Cu", "Cu", "Cu", "Cu"], "cell": [[5.081269, 0.0, 0.0], [2.540635, 4.400508, 0.0], [0.0, 0.0, 12.446517]], "positions": [[0.0, -0.0, 0.0], [1.270318, 2.200254, 0.0], [2.540634, -0.0, 0.0], [3.810952, 2.200254, 0.0], [1.278752, 0.738288, 2.105947], [2.540635, 2.923932, 2.105947], [3.802517, 0.738288, 2.105947], [5.081269, 2.933672, 2.116365], [2.540635, 1.466836, 4.162878], [3.809625, 3.667856, 4.165517], [5.081269, 1.465303, 4.165517], [6.352914, 3.667856, 4.165517], [3.810952, 2.200254, 6.223259], [2.540634, -0.0, 6.223259], [1.270318, 2.200254, 6.223259], [0.0, -0.0, 6.223259], [5.081269, 2.933672, 8.283639], [3.812279, 0.732652, 8.281], [2.540635, 2.935205, 8.281], [1.26899, 0.732652, 8.281], [6.343152, 3.66222, 10.340571], [5.081269, 1.476576, 10.340571], [3.819387, 3.66222, 10.340571], [2.540635, 1.466836, 10.330152]]}}, {"cell": "close-packed stack, one Ge in layer 1 from a fault", "k_mesh": [17, 17, 6], "energy_eV": -156821.21956115103, "stress_GPa": [[0.2911, -0.0058, -0.0089], [-0.0058, 0.2844, 0.0052], [-0.0089, 0.0052, -0.1033]], "total_site_moment_bohr_magnetons": 0.0, "start_made_by": "the ideal lattice", "start_angstrom": {"symbols": ["Ge", "Cu", "Cu", "Cu", "Cu", "Cu", "Cu", "Cu", "Cu", "Cu", "Cu", "Cu", "Cu", "Cu", "Cu", "Cu", "Cu", "Cu", "Cu", "Cu", "Cu", "Cu", "Cu", "Cu"], "cell": [[5.081269, -0.0, 0.0], [2.540635, 4.400508, 0.0], [-1.270317, 0.733418, 12.446517]], "positions": [[0.0, 0.0, 0.0], [1.270317, 2.200254, 0.0], [2.540635, -0.0, 0.0], [3.810952, 2.200254, 0.0], [1.270317, 0.733418, 2.07442], [2.540635, 2.933672, 2.07442], [3.810952, 0.733418, 2.07442], [5.081269, 2.933672, 2.07442], [2.540635, 1.466836, 4.148839], [3.810952, 3.66709, 4.148839], [5.081269, 1.466836, 4.148839], [6.351587, 3.66709, 4.148839], [3.810952, 2.200254, 6.223259], [5.081269, 4.400508, 6.223259], [1.270317, 2.200254, 6.223259], [2.540635, 4.400508, 6.223259], [5.081269, 2.933672, 8.297678], [3.810952, 0.733418, 8.297678], [2.540635, 2.933672, 8.297678], [1.270317, 0.733418, 8.297678], [1.270317, 3.66709, 10.372098], [-0.0, 1.466836, 10.372098], [3.810952, 3.66709, 10.372098], [2.540635, 1.466836, 10.372098]]}, "relaxed_by_dft_angstrom": {"symbols": ["Ge", "Cu", "Cu", "Cu", "Cu", "Cu", "Cu", "Cu", "Cu", "Cu", "Cu", "Cu", "Cu", "Cu", "Cu", "Cu", "Cu", "Cu", "Cu", "Cu", "Cu", "Cu", "Cu", "Cu"], "cell": [[5.081269, 0.0, 0.0], [2.540635, 4.400508, 0.0], [-1.270317, 0.733418, 12.446517]], "positions": [[0.000226, -0.00013, -0.00268], [1.270095, 2.200382, 0.002049], [2.540685, -0.0003, 0.00272], [3.811237, 2.20036, 0.00272], [1.276931, 0.737691, 2.108786], [2.540241, 2.925807, 2.108786], [3.803937, 0.737468, 2.109582], [5.081173, 2.933728, 2.11282], [2.540635, 1.466836, 4.161895], [3.809952, 3.667667, 4.165347], [5.081538, 1.465444, 4.166801], [6.352926, 3.667553, 4.166801], [3.8107, 2.200348, 6.222139], [5.081062, 4.400679, 6.222139], [1.27046, 2.200172, 6.221622], [2.540911, 4.400349, 6.228357], [5.081131, 2.933752, 8.279309], [3.810474, 0.733694, 8.279764], [2.540388, 2.932994, 8.280161], [1.270781, 0.73397, 8.280161], [1.270512, 3.65839, 10.336825], [0.007632, 1.471018, 10.336825], [3.810727, 3.66722, 10.334307], [2.533415, 1.471004, 10.337942]]}}, {"cell": "close-packed stack, one Ge in layer 2 from a fault", "k_mesh": [17, 17, 6], "energy_eV": -156821.1952710557, "stress_GPa": [[0.2434, 0.0145, -0.0033], [0.0145, 0.2601, 0.0019], [-0.0033, 0.0019, -0.1957]], "total_site_moment_bohr_magnetons": 0.0, "start_made_by": "the ideal lattice", "start_angstrom": {"symbols": ["Cu", "Cu", "Cu", "Cu", "Ge", "Cu", "Cu", "Cu", "Cu", "Cu", "Cu", "Cu", "Cu", "Cu", "Cu", "Cu", "Cu", "Cu", "Cu", "Cu", "Cu", "Cu", "Cu", "Cu"], "cell": [[5.081269, -0.0, 0.0], [2.540635, 4.400508, 0.0], [-1.270317, 0.733418, 12.446517]], "positions": [[0.0, 0.0, 0.0], [1.270317, 2.200254, 0.0], [2.540635, -0.0, 0.0], [3.810952, 2.200254, 0.0], [1.270317, 0.733418, 2.07442], [2.540635, 2.933672, 2.07442], [3.810952, 0.733418, 2.07442], [5.081269, 2.933672, 2.07442], [2.540635, 1.466836, 4.148839], [3.810952, 3.66709, 4.148839], [5.081269, 1.466836, 4.148839], [6.351587, 3.66709, 4.148839], [3.810952, 2.200254, 6.223259], [5.081269, 4.400508, 6.223259], [1.270317, 2.200254, 6.223259], [2.540635, 4.400508, 6.223259], [5.081269, 2.933672, 8.297678], [3.810952, 0.733418, 8.297678], [2.540635, 2.933672, 8.297678], [1.270317, 0.733418, 8.297678], [1.270317, 3.66709, 10.372098], [-0.0, 1.466836, 10.372098], [3.810952, 3.66709, 10.372098], [2.540635, 1.466836, 10.372098]]}, "relaxed_by_dft_angstrom": {"symbols": ["Cu", "Cu", "Cu", "Cu", "Ge", "Cu", "Cu", "Cu", "Cu", "Cu", "Cu", "Cu", "Cu", "Cu", "Cu", "Cu", "Cu", "Cu", "Cu", "Cu", "Cu", "Cu", "Cu", "Cu"], "cell": [[5.081269, 0.0, 0.0], [2.540635, 4.400508, 0.0], [-1.270317, 0.733418, 12.446517]], "positions": [[-0.0094, -0.004784, -0.027799], [1.269761, 2.210786, -0.027799], [2.5488, -0.004714, -0.02829], [3.810481, 2.200526, -0.039382], [1.270181, 0.733497, 2.072475], [2.540494, 2.933753, 2.077994], [3.810847, 0.733479, 2.078309], [5.081164, 2.933732, 2.078309], [2.549385, 1.471326, 4.180468], [3.811439, 3.657267, 4.180468], [5.073798, 1.471149, 4.181018], [6.352118, 3.666783, 4.192597], [3.811233, 2.200092, 6.236615], [5.079644, 4.401447, 6.238715], [1.270861, 2.197833, 6.23944], [2.543003, 4.401248, 6.23944], [5.081263, 2.933497, 8.292379], [3.8111, 0.733511, 8.292379], [2.540456, 2.933775, 8.29382], [1.269837, 0.733695, 8.298893], [1.269481, 3.667573, 10.353035], [-0.000689, 1.467234, 10.357194], [3.81146, 3.666899, 10.352449], [2.541054, 1.466492, 10.352449]]}}, {"cell": "close-packed stack, one Ge in layer 3 from a fault", "k_mesh": [17, 17, 6], "energy_eV": -156821.15984944586, "stress_GPa": [[0.2182, 0.0043, -0.0049], [0.0043, 0.2231, 0.0028], [-0.0049, 0.0028, -0.3006]], "total_site_moment_bohr_magnetons": 0.0, "start_made_by": "the ideal lattice", "start_angstrom": {"symbols": ["Cu", "Cu", "Cu", "Cu", "Cu", "Cu", "Cu", "Cu", "Ge", "Cu", "Cu", "Cu", "Cu", "Cu", "Cu", "Cu", "Cu", "Cu", "Cu", "Cu", "Cu", "Cu", "Cu", "Cu"], "cell": [[5.081269, -0.0, 0.0], [2.540635, 4.400508, 0.0], [-1.270317, 0.733418, 12.446517]], "positions": [[0.0, 0.0, 0.0], [1.270317, 2.200254, 0.0], [2.540635, -0.0, 0.0], [3.810952, 2.200254, 0.0], [1.270317, 0.733418, 2.07442], [2.540635, 2.933672, 2.07442], [3.810952, 0.733418, 2.07442], [5.081269, 2.933672, 2.07442], [2.540635, 1.466836, 4.148839], [3.810952, 3.66709, 4.148839], [5.081269, 1.466836, 4.148839], [6.351587, 3.66709, 4.148839], [3.810952, 2.200254, 6.223259], [5.081269, 4.400508, 6.223259], [1.270317, 2.200254, 6.223259], [2.540635, 4.400508, 6.223259], [5.081269, 2.933672, 8.297678], [3.810952, 0.733418, 8.297678], [2.540635, 2.933672, 8.297678], [1.270317, 0.733418, 8.297678], [1.270317, 3.66709, 10.372098], [-0.0, 1.466836, 10.372098], [3.810952, 3.66709, 10.372098], [2.540635, 1.466836, 10.372098]]}, "relaxed_by_dft_angstrom": {"symbols": ["Cu", "Cu", "Cu", "Cu", "Cu", "Cu", "Cu", "Cu", "Ge", "Cu", "Cu", "Cu", "Cu", "Cu", "Cu", "Cu", "Cu", "Cu", "Cu", "Cu", "Cu", "Cu", "Cu", "Cu"], "cell": [[5.081269, 0.0, 0.0], [2.540635, 4.400508, 0.0], [-1.270317, 0.733418, 12.446517]], "positions": [[0.000193, -0.000112, -0.011626], [1.272075, 2.199239, -0.012535], [2.540022, 0.002171, -0.010524], [3.808766, 2.199699, -0.010524], [1.261828, 0.728979, 2.049388], [2.540234, 2.943243, 2.049388], [3.818884, 0.728838, 2.049495], [5.081386, 2.933604, 2.039127], [2.540654, 1.466825, 4.149199], [3.811072, 3.667021, 4.149541], [5.081469, 1.466782, 4.149983], [6.351733, 3.666944, 4.149983], [3.819279, 2.204824, 6.251033], [5.081475, 4.391011, 6.251033], [1.262622, 2.204697, 6.252481], [2.540966, 4.400317, 6.262043], [5.080792, 2.933947, 8.307647], [3.809182, 0.73444, 8.306729], [2.541226, 2.931696, 8.309036], [1.272324, 0.733894, 8.309036], [1.270324, 3.668015, 10.365938], [-0.000798, 1.466368, 10.365938], [3.810745, 3.667209, 10.371157], [2.541315, 1.466443, 10.372211]]}}], "run_times": ["r²SCAN equation of state in the DFT code (1 atoms): 16 s on 16 vCPUs (Intel Xeon).", "vibrations with the learned potential PET-OMat (108 atoms): 66 s on 16 vCPUs (Intel Xeon).", "search for sites, and vibrations, with the learned potential PET-OMat (108 atoms): 74 s on 16 vCPUs (Intel Xeon).", "r²SCAN relaxation, 4 runs (24 to 108 atoms): 39 to 180 s each on 16 vCPUs (AMD EPYC, Intel Xeon).", "r²SCAN relaxation, 4 runs (24 atoms): 69 to 760 s each on 60 vCPUs (AMD EPYC).", "search for states of lower symmetry with the learned potential PET-OMat (24 atoms): 23 s on 16 vCPUs (AMD EPYC)."]}